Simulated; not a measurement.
{"material": "amorphous LaAlO₃", "defect": "Fe in place of Al", "method": "These results are calculated by density functional theory, in the hybrid HSE06 unless a key names another functional. The film is modelled by 6 periodic cells, with no surface, which were chosen from 8 for a low energy and a wide gap. First the learned potential PET-MAD-S 1.6 quenched them from the melt at about 60 K/ps, with springs to keep hot anions from pairing. r²SCAN then aged each by keeping whichever of over 100 local disturbances lowered it, and r²SCAN+rVV10 relaxed it to zero stress. Plain r²SCAN then relaxed its atoms once more. Each site is a random Al atom of a cell. The film only relaxes about the defect, and isn't melted or annealed with it, so an impurity that was there during growth may be bonded otherwise. Our plane-wave PAW DFT code relaxed each charge at fixed volume and spin, first in r²SCAN (500 eV) from distorted starts and from the neighbouring charges' structures, and then in HSE06 (450 eV) from the best of those, at the k-point (¼, ¼, ¼), with Γ too for the band edges. Spin–orbit coupling and zero-point motion are left out. Charged cells have Kumagai and Oba's correction, and vertical levels that of Gake et al., both in our own code, with the film's dielectric constants from perturbation theory in r²SCAN, at Γ in one to three of its cells.", "known_error": "In our tests, mostly on vacancies, H and main-group guests in oxides and nitrides, a site's thermodynamic level in HSE06 moved by 0.05 eV in VASP at the same structures (root mean square), by 0.2 in a cell four times as large, and by 0.2 with 60% more starts, which moved a mean of six sites by 0.1. Most hardly moved, and a few by 1 eV or more. Those starts moved HSE06's vertical levels by 0.4 eV, and formation energies in both HSE06 and r²SCAN by 0.2, apart from two sites in Si₃N₄. Where we compared them, HSE06's gaps of such cells lay from about 1.5 eV under measured ones (SiO₂ and AlN) to about 1 over (Nb₂O₅), so whether a level near an edge is in a real film's gap isn't settled.", "check_against_measurements": "In HSE06, eleven vertical levels in amorphous oxides were 0.9 eV from measured absorption, photoemission and detrapping energies (root mean square), which misses our bar of 0.6, though an absorption also has the attraction that these leave out. The error in a change was 1.2 eV, against 2.1 for predicting none. HSE06's thermodynamic levels in two silicate glasses failed against redox potentials in melts: under 80% of pairs were in order, and changes were worse than predicting none. A melt compensates each charge and these cells don't, and the errors follow the defect's charge, by about 1 eV for each unit.", "definitions": "A level is the Fermi level at which two relaxed charges are equal in energy, whatever barrier lies between them. A vertical level keeps the atoms of its first charge, and has no attraction between electron and hole. Each method's edges are its own highest filled and lowest empty levels of the same cell with nothing added. They can be tail states, and they and the film's own traps can lie on the miscoordinated atoms that a fast quench leaves. U is the level at which a charge gains an electron less that at which it loses one. It is given only at sites where every carrier is on or beside the defect, and the spin on the Fe changes in both steps with no bond between anions made or broken, so its mean needn't be the difference of the mean levels. A carrier counts as spread if under about half of it lies in a sphere of 15 atoms' volume. So small a cell can't hold a shallow, hydrogen-like state. A state with no unpaired electron is spin-restricted. Each method has its own state of each charge, which is the lowest that it found, except that one with a spread carrier has to be 0.7 eV lower to count, and one with a carrier trapped elsewhere 0.5 eV. Charges that weren't tried can be lower, as the film itself can trap further carriers. A bond is any contact within 0.45 Å of the covalent radii's sum that no third atom bridges at over 80°. Formation energies have the Fermi level at the method's own valence edge, and exchange atoms with bcc Fe and fcc Al. They leave out what the glass itself gained, where undoing the defect shows a gain. If the Fe held all the change, its formal valence would be the charge plus 3. An atom's spin or share is that in its Voronoi cell.", "charges_tried": ["+1", "0", "−1", "−2"], "site": "5 of 6", "place_angstrom": [6.08, 7.78, 10.46], "bonds_of_the_Al_that_was_there_in_r2scan": "O at 1.75, O at 1.78, O at 1.87, O at 1.91, O at 2.00 Å", "the_host_cells_atoms_by_number_of_bonds_in_r2scan": {"Al": {"4": 17, "5": 4}, "La": {"5": 2, "6": 3, "7": 13, "8": 3}, "O": {"3": 23, "4": 38, "5": 2}}, "structure_before_relaxing_made_from_the_r2scan_host": {"lattice_angstrom": [[12.096, -0.073, 0.108], [-0.079, 11.02, -0.047], [0.104, -0.046, 11.244]], "positions_angstrom": {"Al1": [0.77, 8.32, 5.55], "Al2": [2.89, 8.77, 4.11], "Al3": [4.6, 5.72, 1.09], "Al4": [5.71, 1.34, 2.55], "Al5": [9.34, 0.6, 2.74], "Al6": [5.94, 9.63, 8.11], "Al7": [11.64, 0.06, 6.78], "Al8": [9.26, 5.46, 4.61], "Al9": [7.1, 4.08, 8.03], "Al10": [11.42, 5.72, 6.35], "Al11": [1.93, 6.3, 7.54], "Al12": [5.08, 6.49, 6.6], "Al13": [11.59, 6.5, 3.32], "Al14": [3.02, 8.82, 7.15], "Al15": [7.51, 5.33, 10.33], "Al16": [8.92, 10.6, 7.87], "Al17": [7.37, 9.77, 1.69], "Al18": [12.08, 1.27, 9.54], "Al19": [9.85, -0.16, 10.96], "Al20": [2.77, 9.16, 10.23], "La21": [2.31, 1.0, 4.18], "La22": [10.64, 4.57, 9.66], "La23": [2.7, 2.01, 0.45], "La24": [9.86, 9.1, 4.39], "La25": [9.48, 7.28, 0.85], "La26": [8.74, 2.22, 5.39], "La27": [1.43, 6.04, 11.43], "La28": [11.6, 3.18, 2.11], "La29": [7.63, 3.83, 2.19], "La30": [2.76, 5.39, 3.71], "La31": [8.23, 7.25, 7.61], "La32": [3.66, 0.78, 8.26], "La33": [4.22, 4.38, 9.4], "La34": [6.47, 6.92, 3.92], "La35": [6.75, 1.45, 10.27], "La36": [4.19, 9.48, 1.5], "La37": [0.3, 10.07, 1.31], "La38": [5.9, 10.49, 5.09], "La39": [1.32, 3.11, 7.17], "La40": [5.02, 3.24, 5.57], "La41": [11.62, 8.39, 9.1], "O42": [11.49, 2.68, 8.63], "O43": [7.3, 10.29, 7.16], "O44": [4.6, 9.65, 7.0], "O45": [2.32, 9.49, 5.63], "O46": [11.35, 8.01, 2.48], "O47": [9.45, 2.34, 2.91], "O48": [8.75, 7.04, 5.16], "O49": [3.62, 3.14, 7.52], "O50": [7.16, 2.69, 7.01], "O51": [4.24, 8.27, 10.6], "O52": [6.11, 10.66, 2.53], "O53": [11.71, 9.58, 5.78], "O54": [2.76, 3.28, 4.66], "O55": [4.47, 2.16, 10.04], "O56": [4.62, 8.75, 3.91], "O57": [11.27, 0.91, 11.1], "O58": [-0.23, -0.1, 8.42], "O59": [3.54, 6.91, 1.84], "O60": [8.41, 5.06, 8.61], "O61": [12.29, 3.92, 11.41], "O62": [4.32, 0.97, 5.65], "O63": [11.53, 6.98, 5.07], "O64": [2.51, 9.65, 8.6], "O65": [7.77, 4.57, 4.43], "O66": [1.98, 5.44, 9.04], "O67": [6.65, 3.78, 9.73], "O68": [1.1, 1.65, 2.17], "O69": [12.77, 1.2, 6.09], "O70": [11.29, 6.51, 10.73], "O71": [5.56, -0.17, 9.3], "O72": [1.31, 8.35, 10.8], "O73": [10.83, -0.25, 2.89], "O74": [5.66, 6.04, -0.34], "O75": [2.19, 9.79, 2.88], "O76": [5.73, 5.24, 2.34], "O77": [1.04, 5.3, 6.37], "O78": [2.63, 10.62, 0.06], "O79": [8.4, 11.07, 4.15], "O80": [8.85, 0.26, 9.56], "O81": [6.43, 9.0, 0.47], "O82": [10.46, 9.27, 11.1], "O83": [8.1, 8.48, 2.64], "O84": [10.34, 4.51, 5.63], "O85": [10.87, 6.28, 7.9], "O86": [10.03, 5.63, 3.01], "O87": [1.72, 1.71, 9.43], "O88": [9.61, 9.0, 7.96], "O89": [6.29, 7.61, 6.07], "O90": [1.84, 7.41, 4.37], "O91": [8.64, 4.79, 0.24], "O92": [3.54, 7.05, 7.26], "O93": [5.81, 5.16, 7.52], "O94": [4.0, 1.18, 2.36], "O95": [3.38, 4.54, 0.5], "O96": [6.25, 8.08, 8.74], "O97": [9.91, 0.51, 6.69], "O98": [7.94, 7.06, 10.34], "O99": [1.18, 7.84, 7.22], "O100": [4.66, 5.67, 5.09], "O101": [8.62, 0.02, 1.17], "O102": [6.44, 2.14, 1.2], "O103": [12.73, 5.33, 2.68], "O104": [6.43, 2.05, 4.0], "Fe105": [6.08, 7.78, 10.46]}}, "gap_in_hse06_ev": 5.19, "gap_in_r2scan_ev": 4.09, "levels": [{"charges": "+1/0", "above_valence_edge_in_hse06_ev": 1.26, "below_conduction_edge_in_hse06_ev": 3.94, "above_valence_edge_in_r2scan_ev": 1.01}, {"charges": "0/−1", "above_valence_edge_in_hse06_ev": 3.52, "below_conduction_edge_in_hse06_ev": 1.68, "above_valence_edge_in_r2scan_ev": 2.91}, {"charges": "−1/−2", "above_valence_edge_in_hse06_ev": 5.13, "below_conduction_edge_in_hse06_ev": 0.06, "above_valence_edge_in_r2scan_ev": 4.11}], "vertical_levels": [{"from_charge": "+1", "to_charge": "0", "above_valence_edge_in_hse06_ev": 2.76, "below_conduction_edge_in_hse06_ev": 2.44}, {"from_charge": "0", "to_charge": "+1", "above_valence_edge_in_hse06_ev": -0.01, "below_conduction_edge_in_hse06_ev": 5.2, "notes_on_hse06": ["Here it lies within the valence band."]}, {"from_charge": "0", "to_charge": "−1", "above_valence_edge_in_hse06_ev": 5.05, "below_conduction_edge_in_hse06_ev": 0.14}, {"from_charge": "−1", "to_charge": "0", "above_valence_edge_in_hse06_ev": 2.08, "below_conduction_edge_in_hse06_ev": 3.11}, {"from_charge": "−2", "to_charge": "−1", "above_valence_edge_in_hse06_ev": 3.4, "below_conduction_edge_in_hse06_ev": 1.79}], "u_by_charge_in_hse06_ev": {"0": 2.26, "−1": 1.61}, "gained_by_the_glass_itself_in_r2scan_ev": 0.11, "states_in_hse06": [{"charge": "+1", "unpaired_electrons": 4, "carriers": "on or beside the defect", "lowest_of_the_charges_tried_at_fermi_levels": "below 1.26 eV", "formation_energy_in_r2scan_ev": 3.34, "correction_included_in_hse06_ev": 0.19, "bonds_of_the_added_Fe": "O at 1.80, O at 1.81, O at 1.82, O at 1.83, O at 2.01 Å", "atoms_with_most_spin": [{"atom": "Fe105", "spin": 3.48}, {"atom": "O96", "spin": 0.15, "from_the_added_atom_angstrom": 1.8, "bonds": "Al at 1.74, Fe at 1.80, La at 2.49 Å"}, {"atom": "O81", "spin": 0.14, "from_the_added_atom_angstrom": 1.8, "bonds": "Al at 1.74, Fe at 1.82, La at 2.47 Å"}, {"atom": "O51", "spin": 0.1, "from_the_added_atom_angstrom": 1.8, "bonds": "Al at 1.80, Fe at 1.83, La at 2.53 Å"}], "unpaired_electrons_tried_in_either_method": [0, 2, 4], "starts": {"HSE06": 2, "r²SCAN": 13}, "largest_force_ev_per_angstrom": 0.007, "relaxed_positions_of_atoms_that_moved_over_0.15_angstrom": {"Al13": [11.73, 6.57, 3.36], "La31": [8.29, 7.29, 7.47], "O54": [2.88, 3.31, 4.51], "O60": [8.3, 5.24, 8.68], "O65": [7.8, 4.68, 4.3], "O81": [6.37, 9.17, 0.49], "O98": [7.76, 7.19, 10.52]}}, {"charge": "0", "unpaired_electrons": 5, "carriers": "on or beside the defect", "lowest_of_the_charges_tried_at_fermi_levels": "above 1.26 eV and below 3.52 eV", "formation_energy_in_r2scan_ev": 4.35, "bonds_of_the_added_Fe": "O at 1.85, O at 1.87, O at 1.99, O at 2.02, O at 2.05 Å", "atoms_with_most_spin": [{"atom": "Fe105", "spin": 4.24}, {"atom": "O96", "spin": 0.18, "from_the_added_atom_angstrom": 1.8, "bonds": "Al at 1.71, Fe at 1.85, La at 2.40 Å"}, {"atom": "O81", "spin": 0.16, "from_the_added_atom_angstrom": 1.9, "bonds": "Al at 1.72, Fe at 1.87, La at 2.49 Å"}, {"atom": "O51", "spin": 0.13, "from_the_added_atom_angstrom": 2.0, "bonds": "Al at 1.75, Fe at 1.99, La at 2.43 Å"}], "other_minima": [{"uncorrected_energy_over_this_in_hse06_ev": 0.09, "unpaired_electrons": 5}], "unpaired_electrons_tried_in_either_method": [1, 3, 5], "starts": {"HSE06": 2, "r²SCAN": 14}, "largest_force_ev_per_angstrom": 0.032, "relaxed_positions_of_atoms_that_moved_over_0.15_angstrom": {"O81": [6.41, 9.21, 0.46]}}, {"charge": "−1", "unpaired_electrons": 4, "carriers": "on or beside the defect", "lowest_of_the_charges_tried_at_fermi_levels": "above 3.52 eV and below 5.13 eV", "formation_energy_in_r2scan_ev": 7.26, "correction_included_in_hse06_ev": 0.01, "bonds_of_the_added_Fe": "O at 1.89, O at 1.90, O at 2.06, O at 2.15 Å", "atoms_with_most_spin": [{"atom": "Fe105", "spin": 3.65}, {"atom": "O81", "spin": 0.1, "from_the_added_atom_angstrom": 1.9, "bonds": "Al at 1.73, Fe at 1.90, La at 2.53 Å"}], "other_minima": [{"uncorrected_energy_over_this_in_hse06_ev": 0.2, "unpaired_electrons": 4}, {"uncorrected_energy_over_this_in_hse06_ev": 0.34, "unpaired_electrons": 4}], "unpaired_electrons_tried_in_either_method": [0, 2, 4], "starts": {"HSE06": 4, "r²SCAN": 23}, "largest_force_ev_per_angstrom": 0.022, "relaxed_positions_of_atoms_that_moved_over_0.15_angstrom": {"Al3": [4.67, 5.64, 1.21], "Al4": [5.6, 1.33, 2.45], "Al9": [7.14, 3.96, 7.9], "Al15": [7.42, 5.19, 10.62], "Al20": [2.57, 9.2, 10.26], "La22": [10.41, 4.6, 9.56], "La26": [9.05, 2.62, 5.9], "La27": [1.33, 6.02, 11.29], "La29": [7.61, 3.63, 2.43], "La31": [8.25, 7.03, 7.51], "La34": [6.18, 7.04, 3.75], "La38": [5.98, 10.72, 5.09], "O47": [9.54, 2.31, 3.09], "O48": [8.91, 7.0, 5.18], "O50": [6.9, 2.5, 6.99], "O51": [3.84, 8.15, 10.8], "O56": [4.64, 8.96, 3.98], "O59": [4.03, 6.96, 2.18], "O60": [8.77, 4.39, 7.59], "O65": [7.95, 4.41, 4.61], "O67": [6.95, 3.77, 9.64], "O68": [1.08, 1.83, 2.19], "O72": [1.08, 8.41, 10.74], "O74": [5.73, 5.88, -0.2], "O76": [5.74, 5.02, 2.47], "O78": [2.47, 10.65, 0.11], "O79": [8.32, 10.88, 4.1], "O82": [10.31, 9.19, 11.08], "O84": [10.62, 4.51, 5.45], "O89": [6.36, 7.54, 5.95], "O91": [8.52, 4.72, 0.55], "O94": [3.9, 1.15, 2.24], "O96": [6.29, 7.98, 8.58], "O98": [8.44, 6.35, 9.83], "O104": [6.21, 2.05, 3.91], "Fe105": [5.85, 7.89, 10.41]}}, {"charge": "−2", "unpaired_electrons": 3, "carriers": "on or beside the defect", "lowest_of_the_charges_tried_at_fermi_levels": "above 5.13 eV", "formation_energy_in_r2scan_ev": 11.37, "correction_included_in_hse06_ev": 0.21, "bonds_of_the_added_Fe": "O at 1.86, O at 1.99, O at 2.02, O at 2.30 Å", "atoms_with_most_spin": [{"atom": "Fe105", "spin": 3.42}, {"atom": "La25", "spin": -0.17, "from_the_added_atom_angstrom": 3.1, "bonds": "O at 2.31, O at 2.39, O at 2.52, O at 2.59, O at 2.60, O at 2.61 Å"}, {"atom": "La34", "spin": -0.1, "from_the_added_atom_angstrom": 4.3, "bonds": "O at 2.37, O at 2.52, O at 2.52, O at 2.52, O at 2.55, O at 2.60, O at 2.62 Å"}], "other_minima": [{"uncorrected_energy_over_this_in_hse06_ev": -0.31, "unpaired_electrons": 5, "carriers": "some trapped elsewhere in the film"}, {"uncorrected_energy_over_this_in_hse06_ev": 0.4, "unpaired_electrons": 3}], "unpaired_electrons_tried_in_either_method": [1, 3, 5], "starts": {"HSE06": 3, "r²SCAN": 22}, "largest_force_ev_per_angstrom": 0.028, "relaxed_positions_of_atoms_that_moved_over_0.15_angstrom": {"Al4": [5.6, 1.27, 2.66], "Al5": [9.48, 0.66, 2.61], "Al6": [5.28, 9.2, 9.03], "Al9": [7.19, 4.07, 7.84], "Al13": [11.89, 6.64, 3.41], "Al14": [2.92, 8.8, 7.25], "Al15": [7.49, 5.02, 10.57], "Al16": [8.92, 10.64, 7.69], "Al17": [7.42, 9.94, 2.13], "Al20": [2.5, 9.38, 10.15], "La22": [10.47, 4.59, 9.65], "La25": [9.62, 7.25, 1.03], "La26": [8.47, 1.86, 5.37], "La28": [11.58, 3.39, 2.23], "La29": [7.47, 3.72, 2.25], "La30": [2.95, 5.38, 3.61], "La36": [4.23, 9.33, 1.36], "La38": [5.7, 10.14, 5.44], "La39": [1.27, 3.15, 7.31], "O43": [7.5, 10.85, 6.65], "O44": [4.56, 9.48, 7.42], "O45": [2.48, 9.31, 5.61], "O50": [6.92, 2.71, 6.84], "O51": [4.07, 8.6, 10.18], "O52": [5.88, 10.58, 2.8], "O53": [11.87, 9.64, 5.73], "O56": [4.54, 8.38, 3.77], "O57": [11.28, 0.74, 11.09], "O59": [3.51, 6.98, 1.45], "O60": [8.72, 4.79, 7.92], "O62": [4.26, 0.86, 5.75], "O64": [2.27, 9.86, 8.51], "O65": [7.84, 4.71, 4.28], "O67": [6.84, 3.71, 9.53], "O69": [12.95, 1.21, 6.21], "O71": [5.54, -0.15, 9.47], "O72": [1.18, 8.42, 10.73], "O74": [5.79, 5.72, -0.22], "O76": [5.31, 5.1, 2.53], "O78": [2.51, 10.69, 0.12], "O79": [8.3, 10.94, 3.73], "O81": [6.52, 9.18, 0.76], "O82": [10.32, 9.16, 11.04], "O83": [8.18, 8.48, 2.81], "O84": [10.52, 4.54, 5.51], "O86": [10.28, 5.73, 3.02], "O88": [9.54, 8.99, 7.7], "O90": [1.67, 7.43, 4.16], "O91": [8.6, 4.19, 0.24], "O93": [5.91, 5.29, 7.57], "O94": [3.9, 1.38, 2.41], "O96": [6.65, 8.17, 9.01], "O97": [10.06, 0.5, 6.53], "O98": [8.41, 6.45, 10.14], "O102": [6.38, 1.94, 1.25], "O103": [12.9, 5.4, 2.64], "Fe105": [7.01, 7.68, 10.9]}}]}